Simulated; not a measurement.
{"formula": "VO(PO4)", "space_group": "Pnma", "property": "lattice thermal conductivity", "of": {"temperature_K": 600}, "method": {"name": "the phonons' Boltzmann equation with three-phonon, four-phonon and isotope scattering, and wave-like tunnelling between branches, on forces from r²SCAN", "program": "The DFT code, phono3py 4.13 and FourPhonon 1.3, with our own scripts for the force constants", "known_error": "In our test of r²SCAN near 300 K on 44 crystals that are bonded in three dimensions, it lay typically 13% above single crystals' measured values and 50% above polycrystals', and one in ten was off by a factor of 2."}, "notes": ["The conductivity is a mean over directions, for the perfect lattice as it is at 0 K, whether or not that survives to this temperature.", "The force constants were fitted to the forces in 50 randomly displaced supercells, with Born charges found by perturbation theory with r²SCAN.", "The strongest bonds set the cubic forces' share, which says little of a loosely held atom.", "The carriers' medians are weighted by the heat that each mode carries, and that of the free path needn't be the product of the other two. These medians follow whichever modes still carry the heat, so more scattering can raise them.", "The carriers' speed along a direction is only its part that way, and the figures that name no direction are of the mean.", "Branches are counted from the lowest at each wavevector.", "The phonons' mesh has 175 wavevectors, and a listed mode's share of the heat is that of all its equivalent wavevectors together. The modes nearest Γ also stand for the longer waves that the mesh misses, so their shares, and those of the lowest frequencies, depend on the mesh. The four-phonon rates are sampled at random, so the lifetime and share of a mode that is scattered mostly that way can be far off.", "Tunnelling between branches is in the conductivity, and is left out of the shares of the heat and of the medians.", "An element's sites are numbered in the order in which the structure lists them.", "Wavevectors q are in the reciprocal axes of the conventional cell.", "The remaining notes are on the crystal's structure and ground state.", "In our tests on thirteen oxides of pentavalent V, the gap in r²SCAN was from 13% narrower than the measured one to 30% wider, and more often wider."], "values": {"conductivity_W_per_m_K": 2.9, "conductivity_by_axis_W_per_m_K": {"a": 1.8, "b": 4.8, "c": 2.1}, "isotopically_pure_conductivity_W_per_m_K": 2.9, "conductivity_in_100_nm_grains_W_per_m_K": 2.6, "conductivity_by_axis_within_one_100_nm_grain_W_per_m_K": {"a": 1.6, "b": 4.3, "c": 1.8}, "frequency_below_which_heat_is_carried_in_100_nm_grains_cm-1": {"50%": 91, "90%": 445}, "percent_of_heat_by_the_lowest_three_branches_in_100_nm_grains": 49, "lattice_thermal_diffusivity_mm2_per_s": 0.97, "isochoric_heat_capacity_MJ_per_m3_K": 2.99, "heat_carriers": {"median_free_path_nm": 5.1, "median_speed_km_per_s": 3.0, "median_lifetime_ps": 2.0, "percent_of_heat_capacity_that_carries_half_the_heat": 1.5}, "heat_carriers_along_the_best_direction": {"median_speed_km_per_s": 2.8, "median_lifetime_ps": 1.3, "percent_of_heat_capacity_that_carries_half_the_heat": 1.3}, "heat_carriers_along_the_worst_direction": {"median_speed_km_per_s": 2.0, "median_lifetime_ps": 2.4, "percent_of_heat_capacity_that_carries_half_the_heat": 0.55}, "frequency_below_which_heat_is_carried_cm-1": {"50%": 77, "90%": 413}, "percent_of_heat_by_frequency_cm-1": {"0 to 100": 59, "100 to 200": 18, "200 to 300": 5, "300 to 400": 8, "400 to 500": 3, "500 to 600": 4, "over 600": 4}, "percent_of_heat_by_branch": {"1": 20, "2": 18, "3": 18, "4": 2, "5": 2, "6": 2, "7 to 84": 39}, "modes_that_carry_the_most_heat": [{"branch": 1, "at": "q = (0, 1/7, 0)", "equivalent_wavevectors": 2, "frequency_cm-1": 27, "speed_km_per_s": 4.2, "lifetime_ps": 18, "percent_of_heat": 3.4}, {"branch": 3, "at": "q = (0, 1/7, 1/5)", "equivalent_wavevectors": 4, "frequency_cm-1": 78, "speed_km_per_s": 6.5, "lifetime_ps": 3.5, "percent_of_heat": 3.2}, {"branch": 1, "at": "q = (0, 0, 1/5)", "equivalent_wavevectors": 2, "frequency_cm-1": 33, "speed_km_per_s": 3.5, "lifetime_ps": 18, "percent_of_heat": 3.0}, {"branch": 3, "at": "q = (0, 1/7, 0)", "equivalent_wavevectors": 2, "frequency_cm-1": 64, "speed_km_per_s": 7.2, "lifetime_ps": 5.4, "percent_of_heat": 2.9}, {"branch": 2, "at": "q = (0, 1/7, 0)", "equivalent_wavevectors": 2, "frequency_cm-1": 27, "speed_km_per_s": 3.7, "lifetime_ps": 20, "percent_of_heat": 2.8}, {"branch": 1, "at": "q = (1/5, 0, 0)", "equivalent_wavevectors": 2, "frequency_cm-1": 30, "speed_km_per_s": 3.3, "lifetime_ps": 19, "percent_of_heat": 2.6}, {"branch": 3, "at": "q = (0, 0, 1/5)", "equivalent_wavevectors": 2, "frequency_cm-1": 40, "speed_km_per_s": 4.3, "lifetime_ps": 10, "percent_of_heat": 2.6}, {"branch": 3, "at": "q = (1/5, 1/7, 1/5)", "equivalent_wavevectors": 8, "frequency_cm-1": 76, "speed_km_per_s": 5.2, "lifetime_ps": 2.3, "percent_of_heat": 2.4}], "heat_capacity_weighted_anharmonic_linewidth_percent_of_frequency": 4.0, "cubic_forces_at_classical_thermal_displacements_percent_of_harmonic": 19, "four_phonon_percent_of_heat_carrying_phonons_scattering": 20, "tunnelling_percent_of_conductivity": 26}, "structure": {"cell": {"a": 7.654, "b": 6.151, "c": 7.08}, "sites": [["V", "4c", 0.1735, 0.25, 0.232], ["P", "4c", 0.3803, 0.25, 0.618], ["O", "4c", 0.0485, 0.25, 0.9978], ["O", "4c", 0.2177, 0.25, 0.4875], ["O", "4c", 0.3658, 0.25, 0.1545], ["O", "8d", 0.1258, 0.5503, 0.246]], "relaxed_in": "r²SCAN", "starting_structure": "a measured one from the Crystallography Open Database"}, "ground_state": {"method": "r²SCAN", "program": "dft", "energy_above_hull_meV_per_atom": 0, "magnetic_order": "none"}, "notes_on_the_results": {"notes": ["The conductivity would be 23% higher without four-phonon scattering, and unchanged in the relaxation-time approximation.", "Our own correction for the longest sound waves, which phono3py's mesh samples poorly, gives 11% of the conductivity.", "The grains' walls are taken to scatter every phonon. The conductivity in grains includes 0.74 W/(m K) of tunnelling, which was calculated again with the walls' scattering added to the modes' widths. The values by axis within one grain include tunnelling.", "Tunnelling isn't calculated again for the mean values without four-phonon scattering and with one isotope of each element, but is held at 0.74 W/(m K).", "By the fitted force constants, the lowest optical mode at Γ is 76 cm⁻¹, moving the atoms mostly along b, with 66% of its kinetic energy on O (28% on O4 and 21% on O3) and 29% on V; and the lowest mode of the waves that double the cell, at q = (1/2, 0, 1/2), is 50 cm⁻¹, moving the atoms mostly along b, with 57% of its kinetic energy on O (24% on O4 and 16% on O3), 31% on V and 12% on P. A mode can be low because its atoms are heavy, so these shares needn't show which atom is held most loosely.", "A separate calculation of its harmonic spectrum, by frozen waves, found no imaginary mode at its own wavevectors."]}, "run_times": {"this_property": ["Drawing of randomly displaced supercells: 3 s on 4 vCPUs (AMD EPYC).", "r²SCAN single point, 54 runs: from 8 s (84 atoms, 4 k-points) to 43 s (140 atoms, 2×2×2 k-mesh) on 16 vCPUs (AMD EPYC), summing to 14 min.", "r²SCAN DFPT permittivity and Born charges with their ground state (28 atoms, 48 k-points, further k-points of its own for the field's response): 31 s on 16 vCPUs (AMD EPYC).", "phono3py and FourPhonon, phonon Boltzmann transport with three-phonon scattering and randomly sampled four-phonon processes, after a fit of force constants to given forces (28 atoms, 175 three-phonon q-points): 6.1 min on 16 vCPUs (AMD EPYC).", "Together these used 5.6 vCPU-hours."]}}